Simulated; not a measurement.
{"formula": "Li(O2)4", "space_group": "P2/m", "property": "surface energy and work function", "of": {"face": "(0 1 0)", "terminations": ["2 O, with 2 O at 1.42 Å and LiO2 at 2.85 Å beneath it as cut", "2 O, with LiO2 at 1.43 Å beneath it as cut"]}, "method": {"name": "r²SCAN+rVV10 on a slab", "program": "dft", "known_error": "In our r²SCAN tests on four faces of Fe and Ni, work functions were 0.25 to 1.0 eV too low, and Fe's mean surface energy matched measurement; other magnets' are untested."}, "notes": ["The slab was started in the crystal's magnetic order, and no other was tried at the face.", "The surface stress is rough: in our test on one face of a metal, it went from 0.8 to 1.9 N/m with the mesh and the thickness.", "Layers, chains or molecules can stay where they began, with forces under the limit, so the outer atoms' moves are unsure.", "The moments are sizes, for each element's outermost atoms, however deep those lie. Each is within a sphere whose radius is about 0.4 of its atom's shortest bond, so a change in that bond at the face changes the value by that alone.", "The cut breaks no bond between nearest neighbours.", "The slab's two sides differ, so its energy and stress are their means, and any pair of numbers is in the order of the terminations.", "The slab is bare and stoichiometric. A learned potential (PET-OMat) chose its cut, and r²SCAN+rVV10 relaxed it from the crystal's own positions, with its middle held. A reconstruction may have been missed, and no other thickness was tried.", "The remaining notes are on the crystal's structure and ground state.", "r²SCAN+rVV10 can give a metal moments that are too large, or that the real one lacks, and can choose the wrong order."], "caution": "Some of these results are doubtful; see the notes after them.", "values": {"mean_surface_energy_J_per_m2": null, "work_function_eV": [5.51, 5.62], "mean_tensile_surface_stress_averaged_over_directions_N_per_m": 0.0, "outer_atoms_move_out_from_slab_middle_A": [{"O": -0.11}, {"O": 0.04}], "moment_within_spheres_of_topmost_atoms_μB": [{"O": 0.54}, {"O": 0.51}], "their_moment_within_spheres_in_the_crystal_μB": [{"O": 0.52}, {"O": 0.49}]}, "structure": {"cell": {"a": 4.127, "b": 5.707, "c": 4.862, "beta": 113.87}, "sites": [["Li", "1a", 0, 0, 0], ["O", "2m", 0.3346, 0, 0.4492], ["O", "2n", 0.3407, 0.5, 0.4442], ["O", "4o", 0.3366, 0.2509, 0.9455]], "relaxed_in": "r²SCAN+rVV10", "starting_structure": "a calculated one from the Alexandria database", "slab": {"atoms": 36, "thickness_A": 11.4, "surface_cell": {"a": 4.86, "b": 7.7, "gamma": 78.6}}}, "ground_state": {"method": "r²SCAN+rVV10", "program": "dft", "energy_above_hull_meV_per_atom": 50, "magnetic_order": "antiferromagnetic", "kind_of_order_is_decided_in_this_method": false}, "notes_on_the_results": {"notes": ["Relaxed in a learned potential, the crystal would itself distort in this face's cell. That may have lowered the surface energy by up to 0.52 J/m², so it isn't given as a value. The slab's free planes may have distorted too, so its other values are less sure.", "Another cut of this face, which the learned potential puts about as low or lower, wasn't calculated to the end or failed a check.", "The remaining notes are on the crystal's structure and ground state.", "The crystal's relaxation began in space group P1 with 9 atoms in the primitive cell, and ended within 0.03 Å of the higher symmetry of space group P2/m.", "Another structure of this formula, one from the Materials Project in space group R-3m, lies 7 meV per atom below the crystal.", "The magnetic order is undecided, since the lowest states are too close to rank with confidence.", "The crystal's O₂ or O₃ groups have unpaired electrons, which r²SCAN+rVV10 spreads into a band. The superoxides of K, Rb and Cs are really insulators (Kováčik et al., 2012, arXiv:1206.1423), and this crystal may well be one too."]}, "run_times": {"this_property": ["The learned potential PET-OMat, first guess at the structure, which DFT may not use (18 atoms): 15 s on 4 vCPUs (Intel Xeon).", "The learned potential PET-OMat, screening and relaxations of candidate slabs, 4 runs: from 2.6 min (at most 96 atoms, 1 face) to 11 min (at most 96 atoms, 12 faces) on 16 vCPUs, summing to 21 min.", "r²SCAN+rVV10 relaxation in a fixed cell, 4 runs (spin-polarised, cell with vacuum): from 84 s (36 atoms, 40 k-points, 6 steps) to 6.9 min (54 atoms, 35 k-points, 12 steps) on 16 vCPUs (Intel Xeon), summing to 13 min.", "r²SCAN+rVV10 single point, 7 runs (spin-polarised): from 50 s (18 atoms, 1,064 k-points) to 4.3 min (54 atoms, 70 k-points, cell with vacuum) on 16 vCPUs, summing to 13 min.", "Together these used 13 vCPU-hours.", "These runs were for 4 cuts of its faces together."]}}